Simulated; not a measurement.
{"material": "amorphous Sr₀.₇Hf₀.₃O₁.₃ on GaN", "family": "amorphous insulators on GaN and silicon carbide", "design": {"channel": "GaN", "host": "Sr", "guest": "Hf", "share": 0.3, "nitrogen": 0}, "what": "one periodic stack of amorphous Sr₀.₇Hf₀.₃O₁.₃ and GaN(0001), with two interfaces", "formula": "Ga120Hf14Sr32H18N120O69", "method": "Quenched from the melt with the learned potential PET-MAD, and partly relaxed in r²SCAN with the channel's inner planes held. The barriers use this stack's line-up, HSE06 edges for the channel, and dielectric-dependent PBE0 edges for the vibrating glass. The channel is two mirrored halves, whose backs are capped with hydrogen and face each other across a gap.", "check_against_measurements": {"summary": "Barriers for holes were compared with 18 photoemission values from three groups, mostly of simple oxides on GaN. A change of insulator within one group's values was 0.63 eV off, against 1.03 eV for predicting no change, but among the metal oxides alone it was hardly better than predicting no change. Barriers for electrons failed the same check (1.6 eV off, no better than no change), and oxynitrides, the interface's own dipole and the other properties are unchecked.", "properties": {"barrier for holes": {"bar": "missed, with an error in a change of 0.63 eV, where 0.5 was allowed and predicting no change gives 1.03", "least_change_taken_as_resolved": "0.65 eV"}}, "failed": {"barrier for electrons": "an error in a change of 1.63 eV, against a bar of 0.50 and 1.60 for predicting no change"}}, "known_limit": "Against 12 measured cases on GaN and SiC, ten of this method's conduction edges were within about 0.8 eV, as often high as low. MgO's was about 3 eV too low, and that of an oxide of Al and Ti 1.5 eV too high. So a change in the barrier for electrons between insulators was no better than predicting none.", "caveats": ["By our own rule, a cell is partly crystallised if its cations' strongest Bragg peak is over half a perfect crystal's. Glassy ones have 0.15 to 0.4 of it, and some lie between.", "The hybrid's gaps of these glasses can miss those of real films by about 2 eV either way. Silica's is 9.9 eV against a measured 8.9 (Afanas'ev and Stesmans, 2000), and MgO's barriers on GaN are 2.3 eV for holes and 0.1 for electrons, against a measured 1.2 and 2.8 (Supardan and colleagues, 2019)."], "quench_ps": 13.8, "partly_crystallised": false, "strongest_bragg_peak_of_the_cations": 0.347, "barriers_ev": {"electrons": 1.675, "holes": 0.495}, "r2scan_gap_at_one_k_point_ev": 1.453, "largest_force_left_ev_angstrom": 0.343, "structure_from_learned_potential": {"lattice_angstrom": [[9.567, 5.524, 0.0], [-9.567, 5.524, 0.0], [0.0, 0.0, 51.088]], "sites_fractional": [["Ga", 0.0, 0.4986, 0.54], ["Ga", 0.1631, 0.8357, 0.5524], ["Ga", 0.0051, 0.0083, 0.5504], ["Ga", 0.1617, 0.3433, 0.5525], ["Ga", 0.3425, 0.6745, 0.5521], ["Ga", 0.3326, 0.1676, 0.539], ["Ga", 0.4902, 0.49, 0.5516], ["Ga", 0.6717, 0.8292, 0.5496], ["Ga", 0.4975, 0.0051, 0.5508], ["Ga", 0.6718, 0.3326, 0.5491], ["Ga", 0.8331, 0.6646, 0.553], ["Ga", 0.8202, 0.1537, 0.5503], ["N", 0.1699, 0.6699, 0.5382], ["N", 0.3272, 0.9958, 0.5358], ["N", 0.1694, 0.1794, 0.5362], ["N", 0.3311, 0.5029, 0.5379], ["N", 0.5059, 0.8404, 0.5378], ["N", 0.5045, 0.3334, 0.5362], ["N", 0.6618, 0.6544, 0.5378], ["N", 0.8359, 0.9985, 0.5364], ["N", 0.6635, 0.165, 0.5359], ["N", 0.8339, 0.5025, 0.5357], ["N", 0.9971, 0.8342, 0.5383], ["N", 0.9907, 0.3249, 0.5365], ["Ga", 0.1707, 0.6704, 0.4984], ["Ga", 0.333, 0.9964, 0.4975], ["Ga", 0.1634, 0.168, 0.4977], ["Ga", 0.3332, 0.5004, 0.4996], ["Ga", 0.5017, 0.8346, 0.4994], ["Ga", 0.5037, 0.337, 0.4975], ["Ga", 0.6663, 0.6648, 0.4995], ["Ga", 0.8332, 0.9993, 0.4987], ["Ga", 0.6664, 0.166, 0.4984], ["Ga", 0.831, 0.5011, 0.4975], ["Ga", 0.9991, 0.833, 0.4998], ["Ga", 0.9987, 0.3289, 0.4978], ["N", 0.0, 0.5, 0.4858], ["N", 0.1667, 0.8333, 0.4858], ["N", 0.0, 0.0, 0.4858], ["N", 0.1667, 0.3333, 0.4858], ["N", 0.3333, 0.6667, 0.4858], ["N", 0.3333, 0.1667, 0.4858], ["N", 0.5, 0.5, 0.4858], ["N", 0.6667, 0.8333, 0.4858], ["N", 0.5, 0.0, 0.4858], ["N", 0.6667, 0.3333, 0.4858], ["N", 0.8333, 0.6667, 0.4858], ["N", 0.8333, 0.1667, 0.4858], ["Ga", 0.0, 0.5, 0.4475], ["Ga", 0.1667, 0.8333, 0.4475], ["Ga", 0.0, 0.0, 0.4475], ["Ga", 0.1667, 0.3333, 0.4475], ["Ga", 0.3333, 0.6667, 0.4475], ["Ga", 0.3333, 0.1667, 0.4475], ["Ga", 0.5, 0.5, 0.4475], ["Ga", 0.6667, 0.8333, 0.4475], ["Ga", 0.5, 0.0, 0.4475], ["Ga", 0.6667, 0.3333, 0.4475], ["Ga", 0.8333, 0.6667, 0.4475], ["Ga", 0.8333, 0.1667, 0.4475], ["N", 0.1667, 0.6667, 0.435], ["N", 0.3333, 1.0, 0.435], ["N", 0.1667, 0.1667, 0.435], ["N", 0.3333, 0.5, 0.435], ["N", 0.5, 0.8333, 0.435], ["N", 0.5, 0.3333, 0.435], ["N", 0.6667, 0.6667, 0.435], ["N", 0.8333, 1.0, 0.435], ["N", 0.6667, 0.1667, 0.435], ["N", 0.8333, 0.5, 0.435], ["N", 0.0, 0.8333, 0.435], ["N", 1.0, 0.3333, 0.435], ["Ga", 0.1667, 0.6667, 0.3967], ["Ga", 0.3333, 1.0, 0.3967], ["Ga", 0.1667, 0.1667, 0.3967], ["Ga", 0.3333, 0.5, 0.3967], ["Ga", 0.5, 0.8333, 0.3967], ["Ga", 0.5, 0.3333, 0.3967], ["Ga", 0.6667, 0.6667, 0.3967], ["Ga", 0.8333, 1.0, 0.3967], ["Ga", 0.6667, 0.1667, 0.3967], ["Ga", 0.8333, 0.5, 0.3967], ["Ga", 0.0, 0.8333, 0.3967], ["Ga", 1.0, 0.3333, 0.3967], ["N", 0.0, 0.5, 0.3842], ["N", 0.1667, 0.8333, 0.3842], ["N", 0.0, 0.0, 0.3842], ["N", 0.1667, 0.3333, 0.3842], ["N", 0.3333, 0.6667, 0.3842], ["N", 0.3333, 0.1667, 0.3842], ["N", 0.5, 0.5, 0.3842], ["N", 0.6667, 0.8333, 0.3842], ["N", 0.5, 0.0, 0.3842], ["N", 0.6667, 0.3333, 0.3842], ["N", 0.8333, 0.6667, 0.3842], ["N", 0.8333, 0.1667, 0.3842], ["Ga", 0.0, 0.5, 0.3458], ["Ga", 0.1667, 0.8333, 0.3458], ["Ga", 0.0, 0.0, 0.3458], ["Ga", 0.1667, 0.3333, 0.3458], ["Ga", 0.3333, 0.6667, 0.3458], ["Ga", 0.3333, 0.1667, 0.3458], ["Ga", 0.5, 0.5, 0.3458], ["Ga", 0.6667, 0.8333, 0.3458], ["Ga", 0.5, 0.0, 0.3458], ["Ga", 0.6667, 0.3333, 0.3458], ["Ga", 0.8333, 0.6667, 0.3458], ["Ga", 0.8333, 0.1667, 0.3458], ["N", 0.1667, 0.6667, 0.3333], ["N", 0.3333, 1.0, 0.3333], ["N", 0.1667, 0.1667, 0.3333], ["N", 0.3333, 0.5, 0.3333], ["N", 0.5, 0.8333, 0.3333], ["N", 0.5, 0.3333, 0.3333], ["N", 0.6667, 0.6667, 0.3333], ["N", 0.8333, 1.0, 0.3333], ["N", 0.6667, 0.1667, 0.3333], ["N", 0.8333, 0.5, 0.3333], ["N", 0.0, 0.8333, 0.3333], ["N", 1.0, 0.3333, 0.3333], ["H", 0.3333, 1.0, 0.3134], ["H", 0.1667, 0.1667, 0.3134], ["H", 0.3333, 0.5, 0.3134], ["H", 0.5, 0.8333, 0.3134], ["H", 0.6667, 0.6667, 0.3134], ["H", 0.6667, 0.1667, 0.3134], ["H", 0.8333, 0.5, 0.3134], ["H", 0.0, 0.8333, 0.3134], ["H", 1.0, 0.3333, 0.3134], ["Ga", 0.0127, 0.5048, 0.9988], ["Ga", 0.1627, 0.836, 0.9982], ["Ga", 0.0026, 0.0027, 0.0048], ["Ga", 0.1572, 0.3288, 0.9991], ["Ga", 0.3367, 0.6771, 0.0], ["Ga", 0.3484, 0.1666, 0.998], ["Ga", 0.4932, 0.4997, 0.9994], ["Ga", 0.6732, 0.8368, 0.9982], ["Ga", 0.4969, 0.9972, 0.0074], ["Ga", 0.6692, 0.337, 0.0084], ["Ga", 0.817, 0.6549, 0.9986], ["Ga", 0.8365, 0.1786, 0.9972], ["N", 0.1683, 0.6746, 0.0127], ["N", 0.3305, 0.9971, 0.0135], ["N", 0.177, 0.1673, 0.0113], ["N", 0.3246, 0.5009, 0.0117], ["N", 0.5089, 0.837, 0.0136], ["N", 0.5018, 0.3374, 0.0138], ["N", 0.6602, 0.6663, 0.0127], ["N", 0.8373, 0.0106, 0.0113], ["N", 0.6653, 0.1658, 0.0135], ["N", 0.8415, 0.5013, 0.0127], ["N", 0.9883, 0.8271, 0.0119], ["N", 0.997, 0.3356, 0.0133], ["Ga", 0.167, 0.6677, 0.0505], ["Ga", 0.3306, 0.9994, 0.0516], ["Ga", 0.1694, 0.1685, 0.0506], ["Ga", 0.3317, 0.5001, 0.0501], ["Ga", 0.501, 0.8312, 0.0517], ["Ga", 0.4979, 0.3341, 0.0518], ["Ga", 0.6659, 0.6665, 0.0504], ["Ga", 0.8324, 0.0013, 0.0505], ["Ga", 0.6684, 0.1662, 0.0524], ["Ga", 0.8378, 0.5033, 0.0514], ["Ga", 0.9984, 0.8311, 0.0507], ["Ga", 0.9997, 0.334, 0.0508], ["N", 0.0, 0.5, 0.0634], ["N", 0.1667, 0.8333, 0.0634], ["N", 0.0, 0.0, 0.0634], ["N", 0.1667, 0.3333, 0.0634], ["N", 0.3333, 0.6667, 0.0634], ["N", 0.3333, 0.1667, 0.0634], ["N", 0.5, 0.5, 0.0634], ["N", 0.6667, 0.8333, 0.0634], ["N", 0.5, 0.0, 0.0634], ["N", 0.6667, 0.3333, 0.0634], ["N", 0.8333, 0.6667, 0.0634], ["N", 0.8333, 0.1667, 0.0634], ["Ga", 0.0, 0.5, 0.1017], ["Ga", 0.1667, 0.8333, 0.1017], ["Ga", 0.0, 0.0, 0.1017], ["Ga", 0.1667, 0.3333, 0.1017], ["Ga", 0.3333, 0.6667, 0.1017], ["Ga", 0.3333, 0.1667, 0.1017], ["Ga", 0.5, 0.5, 0.1017], ["Ga", 0.6667, 0.8333, 0.1017], ["Ga", 0.5, 0.0, 0.1017], ["Ga", 0.6667, 0.3333, 0.1017], ["Ga", 0.8333, 0.6667, 0.1017], ["Ga", 0.8333, 0.1667, 0.1017], ["N", 0.1667, 0.6667, 0.1142], ["N", 0.3333, 1.0, 0.1142], ["N", 0.1667, 0.1667, 0.1142], ["N", 0.3333, 0.5, 0.1142], ["N", 0.5, 0.8333, 0.1142], ["N", 0.5, 0.3333, 0.1142], ["N", 0.6667, 0.6667, 0.1142], ["N", 0.8333, 1.0, 0.1142], ["N", 0.6667, 0.1667, 0.1142], ["N", 0.8333, 0.5, 0.1142], ["N", 0.0, 0.8333, 0.1142], ["N", 1.0, 0.3333, 0.1142], ["Ga", 0.1667, 0.6667, 0.1525], ["Ga", 0.3333, 1.0, 0.1525], ["Ga", 0.1667, 0.1667, 0.1525], ["Ga", 0.3333, 0.5, 0.1525], ["Ga", 0.5, 0.8333, 0.1525], ["Ga", 0.5, 0.3333, 0.1525], ["Ga", 0.6667, 0.6667, 0.1525], ["Ga", 0.8333, 1.0, 0.1525], ["Ga", 0.6667, 0.1667, 0.1525], ["Ga", 0.8333, 0.5, 0.1525], ["Ga", 0.0, 0.8333, 0.1525], ["Ga", 1.0, 0.3333, 0.1525], ["N", 0.0, 0.5, 0.165], ["N", 0.1667, 0.8333, 0.165], ["N", 0.0, 0.0, 0.165], ["N", 0.1667, 0.3333, 0.165], ["N", 0.3333, 0.6667, 0.165], ["N", 0.3333, 0.1667, 0.165], ["N", 0.5, 0.5, 0.165], ["N", 0.6667, 0.8333, 0.165], ["N", 0.5, 0.0, 0.165], ["N", 0.6667, 0.3333, 0.165], ["N", 0.8333, 0.6667, 0.165], ["N", 0.8333, 0.1667, 0.165], ["Ga", 0.0, 0.5, 0.2033], ["Ga", 0.1667, 0.8333, 0.2033], ["Ga", 0.0, 0.0, 0.2033], ["Ga", 0.1667, 0.3333, 0.2033], ["Ga", 0.3333, 0.6667, 0.2033], ["Ga", 0.3333, 0.1667, 0.2033], ["Ga", 0.5, 0.5, 0.2033], ["Ga", 0.6667, 0.8333, 0.2033], ["Ga", 0.5, 0.0, 0.2033], ["Ga", 0.6667, 0.3333, 0.2033], ["Ga", 0.8333, 0.6667, 0.2033], ["Ga", 0.8333, 0.1667, 0.2033], ["N", 0.1667, 0.6667, 0.2159], ["N", 0.3333, 1.0, 0.2159], ["N", 0.1667, 0.1667, 0.2159], ["N", 0.3333, 0.5, 0.2159], ["N", 0.5, 0.8333, 0.2159], ["N", 0.5, 0.3333, 0.2159], ["N", 0.6667, 0.6667, 0.2159], ["N", 0.8333, 1.0, 0.2159], ["N", 0.6667, 0.1667, 0.2159], ["N", 0.8333, 0.5, 0.2159], ["N", 0.0, 0.8333, 0.2159], ["N", 1.0, 0.3333, 0.2159], ["H", 0.3333, 1.0, 0.2358], ["H", 0.1667, 0.1667, 0.2358], ["H", 0.3333, 0.5, 0.2358], ["H", 0.5, 0.8333, 0.2358], ["H", 0.6667, 0.6667, 0.2358], ["H", 0.6667, 0.1667, 0.2358], ["H", 0.8333, 0.5, 0.2358], ["H", 0.0, 0.8333, 0.2358], ["H", 1.0, 0.3333, 0.2358], ["O", 0.8828, 0.609, 0.7614], ["Sr", 0.8053, 0.3004, 0.6722], ["Sr", 0.9881, 0.8619, 0.6106], ["O", 0.4295, 0.6458, 0.8588], ["O", 0.7276, 0.8466, 0.7938], ["Hf", 0.1795, 0.4375, 0.7849], ["O", 0.5958, 0.9882, 0.6293], ["O", 0.3145, 0.6411, 0.782], ["O", 0.2282, 0.9962, 0.8068], ["O", 0.1777, 0.4289, 0.9232], ["Sr", 0.9881, 0.5121, 0.6034], ["O", 0.5296, 0.2289, 0.6295], ["Sr", 0.0822, 0.2715, 0.8422], ["O", 0.3567, 0.8503, 0.6672], ["O", 0.7959, 0.22, 0.9638], ["O", 0.659, 0.5641, 0.7896], ["O", 0.5148, 0.1944, 0.9086], ["O", 0.7124, 0.8062, 0.5832], ["Sr", 0.6605, 0.3827, 0.7638], ["O", 0.0113, 0.9992, 0.8531], ["O", 0.8412, 0.2994, 0.627], ["O", 0.8478, 0.4658, 0.8616], ["O", 0.7743, 0.1075, 0.585], ["O", 0.4138, 0.6639, 0.9157], ["O", 0.034, 0.4247, 0.8087], ["Sr", 0.9881, 0.0083, 0.6726], ["O", 0.9006, 0.4233, 0.9156], ["Sr", 0.3141, 0.1458, 0.6005], ["O", 0.3635, 0.7472, 0.9665], ["Sr", 0.3372, 0.8414, 0.6174], ["Hf", 0.3847, 0.2289, 0.8829], ["Sr", 0.1384, 0.0982, 0.7755], ["Hf", 0.5911, 0.1138, 0.727], ["O", 0.6964, 0.2899, 0.8019], ["O", 0.0567, 0.0584, 0.5841], ["O", 0.7871, 0.8338, 0.6974], ["O", 0.8556, 0.6377, 0.588], ["O", 0.7601, 0.581, 0.9657], ["Hf", 0.0078, 0.5889, 0.8834], ["O", 0.1728, 0.8509, 0.5878], ["O", 0.5777, 0.1982, 0.6946], ["O", 0.9317, 0.1857, 0.6931], ["Sr", 0.5129, 0.6293, 0.809], ["O", 0.5433, 0.3073, 0.8577], ["Hf", 0.652, 0.1735, 0.6087], ["Sr", 0.6298, 0.3413, 0.9439], ["O", 0.9005, 0.6891, 0.8981], ["O", 0.0927, 0.7302, 0.8519], ["O", 0.0773, 0.2593, 0.967], ["Sr", 0.9861, 0.9892, 0.8986], ["Sr", 0.8737, 0.5142, 0.8156], ["O", 0.2563, 0.3134, 0.8735], ["O", 0.1815, 0.0741, 0.6392], ["Sr", 0.705, 0.2267, 0.8781], ["Sr", 0.9685, 0.6684, 0.9418], ["Sr", 0.3174, 0.9787, 0.9293], ["O", 0.1465, 0.8652, 0.9643], ["O", 0.2197, 0.1022, 0.9112], ["Sr", 0.4708, 0.123, 0.8221], ["Sr", 0.8264, 0.003, 0.7283], ["O", 0.1451, 0.5124, 0.8725], ["O", 0.9427, 0.8977, 0.753], ["Hf", 0.6633, 0.8612, 0.6162], ["O", 0.7743, 0.2363, 0.7438], ["O", 0.3758, 0.7026, 0.587], ["O", 0.4556, 0.4675, 0.9652], ["O", 0.5933, 0.9661, 0.8921], ["O", 0.8992, 0.1412, 0.9176], ["O", 0.479, 0.0502, 0.5846], ["O", 0.5469, 0.6894, 0.6363], ["O", 0.7613, 0.0454, 0.8438], ["Sr", 0.3298, 0.5206, 0.6139], ["O", 0.7015, 0.7784, 0.8509], ["Hf", 0.8369, 0.7443, 0.7793], ["Sr", 0.6664, 0.9996, 0.9357], ["O", 0.4609, 0.8964, 0.8349], ["Hf", 0.3205, 0.5075, 0.8869], ["Hf", 0.1576, 0.6952, 0.6779], ["O", 0.5694, 0.9256, 0.7238], ["Sr", 0.3657, 0.071, 0.6679], ["O", 0.17, 0.7134, 0.915], ["Hf", 0.1281, 0.9198, 0.8391], ["Sr", 0.6835, 0.5596, 0.8699], ["Sr", 0.2539, 0.6722, 0.8327], ["Hf", 0.5813, 0.8716, 0.8595], ["O", 0.4485, 0.0885, 0.7517], ["O", 0.4445, 0.4253, 0.5861], ["O", 0.9569, 0.5327, 0.6909], ["Sr", 0.9749, 0.1778, 0.6124], ["O", 0.9803, 0.1091, 0.806], ["Sr", 0.2749, 0.2839, 0.9414], ["O", 0.0609, 0.5167, 0.9632], ["O", 0.4766, 0.4482, 0.9028], ["Sr", 0.9076, 0.7124, 0.714], ["Sr", 0.5987, 0.641, 0.937], ["Hf", 0.9719, 0.3154, 0.9376], ["Sr", 0.3398, 0.7974, 0.7455], ["O", 0.1262, 0.3821, 0.5862], ["O", 0.2817, 0.3872, 0.8083], ["Sr", 0.553, 0.8142, 0.6794], ["O", 0.934, 0.8005, 0.814], ["O", 0.706, 0.3432, 0.5841], ["Sr", 0.0273, 0.3959, 0.7199], ["O", 0.1401, 0.6223, 0.6398], ["O", 0.1096, 0.8446, 0.6868], ["O", 0.8423, 0.9429, 0.634], ["O", 0.2331, 0.6416, 0.7097], ["O", 0.414, 0.1709, 0.9652], ["Hf", 0.8453, 0.9358, 0.8261], ["Sr", 0.8249, 0.1858, 0.7884], ["Sr", 0.6424, 0.4839, 0.6113], ["O", 0.6972, 0.8493, 0.9633], ["O", 0.2932, 0.0502, 0.8606], ["O", 0.092, 0.2961, 0.7572], ["Hf", 0.2488, 0.6269, 0.9372]]}, "structure_after_r2scan": {"lattice_angstrom": [[9.567, 5.524, 0.0], [-9.567, 5.524, 0.0], [0.0, 0.0, 51.088]], "sites_fractional": [["Ga", 0.9992, 0.4983, 0.5395], ["Ga", 0.1666, 0.8367, 0.552], ["Ga", 0.0031, 0.9989, 0.5511], ["Ga", 0.1643, 0.3356, 0.5524], ["Ga", 0.3317, 0.6659, 0.5515], ["Ga", 0.3346, 0.1673, 0.5394], ["Ga", 0.4973, 0.4904, 0.5513], ["Ga", 0.6637, 0.8257, 0.5511], ["Ga", 0.4995, 0.0024, 0.5504], ["Ga", 0.6736, 0.3287, 0.5491], ["Ga", 0.837, 0.6638, 0.5524], ["Ga", 0.8254, 0.1541, 0.5501], ["N", 0.1669, 0.6691, 0.5367], ["N", 0.3317, 0.9974, 0.5356], ["N", 0.1676, 0.1721, 0.5365], ["N", 0.3333, 0.4985, 0.538], ["N", 0.4986, 0.833, 0.5381], ["N", 0.5072, 0.3317, 0.5358], ["N", 0.666, 0.6583, 0.5383], ["N", 0.8329, 0.9918, 0.5373], ["N", 0.6664, 0.1622, 0.5357], ["N", 0.8323, 0.4995, 0.5354], ["N", 0.9996, 0.831, 0.5375], ["N", 0.9954, 0.3267, 0.5368], ["Ga", 0.1703, 0.6706, 0.4981], ["Ga", 0.3334, 0.9967, 0.4976], ["Ga", 0.1632, 0.1672, 0.4981], ["Ga", 0.3336, 0.5, 0.4998], ["Ga", 0.5007, 0.8335, 0.4997], ["Ga", 0.5038, 0.3366, 0.4976], ["Ga", 0.6671, 0.6659, 0.4999], ["Ga", 0.8327, 0.9977, 0.4993], ["Ga", 0.6665, 0.1657, 0.4985], ["Ga", 0.8306, 0.501, 0.4975], ["Ga", 0.9995, 0.8326, 0.4997], ["Ga", 0.9991, 0.3289, 0.4981], ["N", 0.0, 0.5, 0.4858], ["N", 0.1667, 0.8333, 0.4858], ["N", 0.0, 0.0, 0.4858], ["N", 0.1667, 0.3333, 0.4858], ["N", 0.3333, 0.6667, 0.4858], ["N", 0.3333, 0.1667, 0.4858], ["N", 0.5, 0.5, 0.4858], ["N", 0.6667, 0.8333, 0.4858], ["N", 0.5, 0.0, 0.4858], ["N", 0.6667, 0.3333, 0.4858], ["N", 0.8333, 0.6667, 0.4858], ["N", 0.8333, 0.1667, 0.4858], ["Ga", 0.0, 0.5, 0.4475], ["Ga", 0.1667, 0.8333, 0.4475], ["Ga", 0.0, 0.0, 0.4475], ["Ga", 0.1667, 0.3333, 0.4475], ["Ga", 0.3333, 0.6667, 0.4475], ["Ga", 0.3333, 0.1667, 0.4475], ["Ga", 0.5, 0.5, 0.4475], ["Ga", 0.6667, 0.8333, 0.4475], ["Ga", 0.5, 0.0, 0.4475], ["Ga", 0.6667, 0.3333, 0.4475], ["Ga", 0.8333, 0.6667, 0.4475], ["Ga", 0.8333, 0.1667, 0.4475], ["N", 0.1667, 0.6667, 0.435], ["N", 0.3333, 1.0, 0.435], ["N", 0.1667, 0.1667, 0.435], ["N", 0.3333, 0.5, 0.435], ["N", 0.5, 0.8333, 0.435], ["N", 0.5, 0.3333, 0.435], ["N", 0.6667, 0.6667, 0.435], ["N", 0.8333, 1.0, 0.435], ["N", 0.6667, 0.1667, 0.435], ["N", 0.8333, 0.5, 0.435], ["N", 0.0, 0.8333, 0.435], ["N", 1.0, 0.3333, 0.435], ["Ga", 0.1667, 0.6667, 0.3967], ["Ga", 0.3333, 1.0, 0.3967], ["Ga", 0.1667, 0.1667, 0.3967], ["Ga", 0.3333, 0.5, 0.3967], ["Ga", 0.5, 0.8333, 0.3967], ["Ga", 0.5, 0.3333, 0.3967], ["Ga", 0.6667, 0.6667, 0.3967], ["Ga", 0.8333, 1.0, 0.3967], ["Ga", 0.6667, 0.1667, 0.3967], ["Ga", 0.8333, 0.5, 0.3967], ["Ga", 0.0, 0.8333, 0.3967], ["Ga", 1.0, 0.3333, 0.3967], ["N", 0.0, 0.5, 0.3842], ["N", 0.1667, 0.8333, 0.3842], ["N", 0.0, 0.0, 0.3842], ["N", 0.1667, 0.3333, 0.3842], ["N", 0.3333, 0.6667, 0.3842], ["N", 0.3333, 0.1667, 0.3842], ["N", 0.5, 0.5, 0.3842], ["N", 0.6667, 0.8333, 0.3842], ["N", 0.5, 0.0, 0.3842], ["N", 0.6667, 0.3333, 0.3842], ["N", 0.8333, 0.6667, 0.3842], ["N", 0.8333, 0.1667, 0.3842], ["Ga", 0.0, 0.5, 0.3458], ["Ga", 0.1667, 0.8333, 0.3458], ["Ga", 0.0, 0.0, 0.3458], ["Ga", 0.1667, 0.3333, 0.3458], ["Ga", 0.3333, 0.6667, 0.3458], ["Ga", 0.3333, 0.1667, 0.3458], ["Ga", 0.5, 0.5, 0.3458], ["Ga", 0.6667, 0.8333, 0.3458], ["Ga", 0.5, 0.0, 0.3458], ["Ga", 0.6667, 0.3333, 0.3458], ["Ga", 0.8333, 0.6667, 0.3458], ["Ga", 0.8333, 0.1667, 0.3458], ["N", 0.1667, 0.6667, 0.3333], ["N", 0.3333, 1.0, 0.3333], ["N", 0.1667, 0.1667, 0.3333], ["N", 0.3333, 0.5, 0.3333], ["N", 0.5, 0.8333, 0.3333], ["N", 0.5, 0.3333, 0.3333], ["N", 0.6667, 0.6667, 0.3333], ["N", 0.8333, 1.0, 0.3333], ["N", 0.6667, 0.1667, 0.3333], ["N", 0.8333, 0.5, 0.3333], ["N", 0.0, 0.8333, 0.3333], ["N", 1.0, 0.3333, 0.3333], ["H", 0.3333, 1.0, 0.3134], ["H", 0.1667, 0.1667, 0.3134], ["H", 0.3333, 0.5, 0.3134], ["H", 0.5, 0.8333, 0.3134], ["H", 0.6667, 0.6667, 0.3134], ["H", 0.6667, 0.1667, 0.3134], ["H", 0.8333, 0.5, 0.3134], ["H", 0.0, 0.8333, 0.3134], ["H", 1.0, 0.3333, 0.3134], ["Ga", 0.0142, 0.5041, 0.9986], ["Ga", 0.1593, 0.835, 0.9981], ["Ga", 0.0021, 0.0029, 0.0039], ["Ga", 0.1589, 0.3295, 0.9984], ["Ga", 0.3367, 0.6792, 0.9999], ["Ga", 0.3466, 0.1683, 0.9977], ["Ga", 0.4907, 0.5018, 0.9989], ["Ga", 0.6725, 0.8374, 0.9974], ["Ga", 0.4961, 0.9972, 0.0063], ["Ga", 0.6691, 0.3389, 0.0066], ["Ga", 0.8179, 0.6549, 0.9983], ["Ga", 0.8352, 0.177, 0.9968], ["N", 0.1679, 0.6749, 0.0127], ["N", 0.3297, 0.9978, 0.0129], ["N", 0.1758, 0.1675, 0.0114], ["N", 0.323, 0.5024, 0.012], ["N", 0.5088, 0.8378, 0.0135], ["N", 0.5018, 0.3394, 0.0132], ["N", 0.6605, 0.667, 0.0122], ["N", 0.8368, 0.0101, 0.0111], ["N", 0.6646, 0.167, 0.0128], ["N", 0.8425, 0.5014, 0.0125], ["N", 0.9873, 0.8279, 0.0121], ["N", 0.9971, 0.334, 0.0128], ["Ga", 0.1667, 0.6676, 0.0503], ["Ga", 0.3306, 0.9994, 0.0511], ["Ga", 0.1691, 0.1683, 0.0504], ["Ga", 0.3313, 0.5002, 0.05], ["Ga", 0.5012, 0.8316, 0.0514], ["Ga", 0.4983, 0.3345, 0.0512], ["Ga", 0.6658, 0.6667, 0.05], ["Ga", 0.8324, 0.0012, 0.0501], ["Ga", 0.6681, 0.1665, 0.0518], ["Ga", 0.8376, 0.5028, 0.051], ["Ga", 0.998, 0.8313, 0.0505], ["Ga", 0.9998, 0.3338, 0.0503], ["N", 0.0, 0.5, 0.0634], ["N", 0.1667, 0.8333, 0.0634], ["N", 0.0, 0.0, 0.0634], ["N", 0.1667, 0.3333, 0.0634], ["N", 0.3333, 0.6667, 0.0634], ["N", 0.3333, 0.1667, 0.0634], ["N", 0.5, 0.5, 0.0634], ["N", 0.6667, 0.8333, 0.0634], ["N", 0.5, 0.0, 0.0634], ["N", 0.6667, 0.3333, 0.0634], ["N", 0.8333, 0.6667, 0.0634], ["N", 0.8333, 0.1667, 0.0634], ["Ga", 0.0, 0.5, 0.1017], ["Ga", 0.1667, 0.8333, 0.1017], ["Ga", 0.0, 0.0, 0.1017], ["Ga", 0.1667, 0.3333, 0.1017], ["Ga", 0.3333, 0.6667, 0.1017], ["Ga", 0.3333, 0.1667, 0.1017], ["Ga", 0.5, 0.5, 0.1017], ["Ga", 0.6667, 0.8333, 0.1017], ["Ga", 0.5, 0.0, 0.1017], ["Ga", 0.6667, 0.3333, 0.1017], ["Ga", 0.8333, 0.6667, 0.1017], ["Ga", 0.8333, 0.1667, 0.1017], ["N", 0.1667, 0.6667, 0.1142], ["N", 0.3333, 1.0, 0.1142], ["N", 0.1667, 0.1667, 0.1142], ["N", 0.3333, 0.5, 0.1142], ["N", 0.5, 0.8333, 0.1142], ["N", 0.5, 0.3333, 0.1142], ["N", 0.6667, 0.6667, 0.1142], ["N", 0.8333, 1.0, 0.1142], ["N", 0.6667, 0.1667, 0.1142], ["N", 0.8333, 0.5, 0.1142], ["N", 0.0, 0.8333, 0.1142], ["N", 1.0, 0.3333, 0.1142], ["Ga", 0.1667, 0.6667, 0.1525], ["Ga", 0.3333, 1.0, 0.1525], ["Ga", 0.1667, 0.1667, 0.1525], ["Ga", 0.3333, 0.5, 0.1525], ["Ga", 0.5, 0.8333, 0.1525], ["Ga", 0.5, 0.3333, 0.1525], ["Ga", 0.6667, 0.6667, 0.1525], ["Ga", 0.8333, 1.0, 0.1525], ["Ga", 0.6667, 0.1667, 0.1525], ["Ga", 0.8333, 0.5, 0.1525], ["Ga", 0.0, 0.8333, 0.1525], ["Ga", 1.0, 0.3333, 0.1525], ["N", 0.0, 0.5, 0.165], ["N", 0.1667, 0.8333, 0.165], ["N", 0.0, 0.0, 0.165], ["N", 0.1667, 0.3333, 0.165], ["N", 0.3333, 0.6667, 0.165], ["N", 0.3333, 0.1667, 0.165], ["N", 0.5, 0.5, 0.165], ["N", 0.6667, 0.8333, 0.165], ["N", 0.5, 0.0, 0.165], ["N", 0.6667, 0.3333, 0.165], ["N", 0.8333, 0.6667, 0.165], ["N", 0.8333, 0.1667, 0.165], ["Ga", 0.0, 0.5, 0.2033], ["Ga", 0.1667, 0.8333, 0.2033], ["Ga", 0.0, 0.0, 0.2033], ["Ga", 0.1667, 0.3333, 0.2033], ["Ga", 0.3333, 0.6667, 0.2033], ["Ga", 0.3333, 0.1667, 0.2033], ["Ga", 0.5, 0.5, 0.2033], ["Ga", 0.6667, 0.8333, 0.2033], ["Ga", 0.5, 0.0, 0.2033], ["Ga", 0.6667, 0.3333, 0.2033], ["Ga", 0.8333, 0.6667, 0.2033], ["Ga", 0.8333, 0.1667, 0.2033], ["N", 0.1667, 0.6667, 0.2159], ["N", 0.3333, 1.0, 0.2159], ["N", 0.1667, 0.1667, 0.2159], ["N", 0.3333, 0.5, 0.2159], ["N", 0.5, 0.8333, 0.2159], ["N", 0.5, 0.3333, 0.2159], ["N", 0.6667, 0.6667, 0.2159], ["N", 0.8333, 1.0, 0.2159], ["N", 0.6667, 0.1667, 0.2159], ["N", 0.8333, 0.5, 0.2159], ["N", 0.0, 0.8333, 0.2159], ["N", 1.0, 0.3333, 0.2159], ["H", 0.3333, 1.0, 0.2358], ["H", 0.1667, 0.1667, 0.2358], ["H", 0.3333, 0.5, 0.2358], ["H", 0.5, 0.8333, 0.2358], ["H", 0.6667, 0.6667, 0.2358], ["H", 0.6667, 0.1667, 0.2358], ["H", 0.8333, 0.5, 0.2358], ["H", 0.0, 0.8333, 0.2358], ["H", 1.0, 0.3333, 0.2358], ["O", 0.9349, 0.6123, 0.7623], ["Sr", 0.795, 0.2716, 0.6731], ["Sr", 0.013, 0.8379, 0.6159], ["O", 0.4483, 0.6586, 0.8583], ["O", 0.7733, 0.868, 0.7858], ["Hf", 0.2045, 0.4297, 0.7832], ["O", 0.6139, 0.9871, 0.6305], ["O", 0.3198, 0.6347, 0.7795], ["O", 0.2512, 0.9898, 0.8039], ["O", 0.1799, 0.4297, 0.9212], ["Sr", 0.0019, 0.4941, 0.6017], ["O", 0.539, 0.2204, 0.6293], ["Sr", 0.1426, 0.2647, 0.8386], ["O", 0.3405, 0.8416, 0.6652], ["O", 0.8005, 0.2146, 0.9629], ["O", 0.6859, 0.585, 0.7787], ["O", 0.5269, 0.1549, 0.9083], ["O", 0.6352, 0.7824, 0.5858], ["Sr", 0.6844, 0.3838, 0.7631], ["O", 0.0289, 0.0006, 0.8504], ["O", 0.8506, 0.2924, 0.6278], ["O", 0.8701, 0.4809, 0.8602], ["O", 0.7938, 0.1179, 0.5847], ["O", 0.4224, 0.6595, 0.9158], ["O", 0.0615, 0.4125, 0.8084], ["Sr", 0.9756, 0.9877, 0.6754], ["O", 0.9009, 0.4178, 0.915], ["Sr", 0.3135, 0.1342, 0.6002], ["O", 0.3618, 0.7558, 0.9667], ["Sr", 0.3443, 0.8323, 0.6163], ["Hf", 0.4161, 0.2261, 0.8845], ["Sr", 0.1904, 0.1045, 0.7686], ["Hf", 0.5678, 0.0993, 0.7311], ["O", 0.7252, 0.3046, 0.8021], ["O", 0.0467, 0.0256, 0.5852], ["O", 0.7621, 0.8127, 0.7], ["O", 0.8579, 0.6406, 0.5873], ["O", 0.7613, 0.5768, 0.9656], ["Hf", 0.0289, 0.6072, 0.8812], ["O", 0.1941, 0.8682, 0.5866], ["O", 0.5726, 0.1735, 0.6965], ["O", 0.9279, 0.1662, 0.6934], ["Sr", 0.5476, 0.6523, 0.7999], ["O", 0.5725, 0.3019, 0.859], ["Hf", 0.666, 0.1664, 0.6086], ["Sr", 0.6334, 0.3345, 0.9401], ["O", 0.926, 0.7071, 0.896], ["O", 0.121, 0.7401, 0.8504], ["O", 0.0885, 0.2624, 0.9659], ["Sr", 0.9965, 0.9847, 0.8965], ["Sr", 0.9164, 0.5222, 0.8138], ["O", 0.3103, 0.3439, 0.8751], ["O", 0.186, 0.0762, 0.6395], ["Sr", 0.7417, 0.2351, 0.8771], ["Sr", 0.9672, 0.6546, 0.9406], ["Sr", 0.3133, 0.9719, 0.9321], ["O", 0.1305, 0.8561, 0.9644], ["O", 0.2353, 0.102, 0.9093], ["Sr", 0.4936, 0.132, 0.8203], ["Sr", 0.8106, 0.9797, 0.732], ["O", 0.1586, 0.52, 0.8695], ["O", 0.9773, 0.8931, 0.7471], ["Hf", 0.6619, 0.8429, 0.6222], ["O", 0.7595, 0.1979, 0.7454], ["O", 0.2966, 0.6517, 0.5862], ["O", 0.4437, 0.4813, 0.9651], ["O", 0.6531, 0.9646, 0.8868], ["O", 0.9136, 0.1439, 0.9166], ["O", 0.4919, 0.0417, 0.5847], ["O", 0.5189, 0.6799, 0.6407], ["O", 0.7842, 0.045, 0.8349], ["Sr", 0.3455, 0.5075, 0.6108], ["O", 0.7141, 0.7706, 0.841], ["Hf", 0.8787, 0.7503, 0.775], ["Sr", 0.6696, 0.9996, 0.9317], ["O", 0.4832, 0.9025, 0.831], ["Hf", 0.3229, 0.5229, 0.8851], ["Hf", 0.1395, 0.6883, 0.6752], ["O", 0.5135, 0.9008, 0.7288], ["Sr", 0.3711, 0.0717, 0.667], ["O", 0.18, 0.7079, 0.915], ["Hf", 0.1514, 0.9255, 0.8364], ["Sr", 0.6943, 0.5537, 0.868], ["Sr", 0.2784, 0.6786, 0.8295], ["Hf", 0.6111, 0.8742, 0.8533], ["O", 0.4525, 0.1437, 0.7538], ["O", 0.4659, 0.4235, 0.5853], ["O", 0.951, 0.5175, 0.69], ["Sr", 0.9813, 0.1504, 0.6142], ["O", 0.027, 0.1141, 0.8016], ["Sr", 0.284, 0.2892, 0.9389], ["O", 0.0673, 0.5153, 0.9631], ["O", 0.531, 0.4231, 0.9083], ["Sr", 0.8876, 0.6902, 0.7118], ["Sr", 0.6106, 0.6391, 0.9371], ["Hf", 0.9771, 0.3133, 0.937], ["Sr", 0.2785, 0.7554, 0.7445], ["O", 0.1358, 0.3451, 0.5874], ["O", 0.3273, 0.3966, 0.8049], ["Sr", 0.4939, 0.77, 0.6864], ["O", 0.9604, 0.8004, 0.8113], ["O", 0.7177, 0.3379, 0.5837], ["Sr", 0.0427, 0.3818, 0.7167], ["O", 0.1035, 0.6486, 0.6367], ["O", 0.0875, 0.8288, 0.686], ["O", 0.8501, 0.9069, 0.6345], ["O", 0.2379, 0.6294, 0.7041], ["O", 0.4084, 0.1746, 0.9645], ["Hf", 0.8779, 0.9408, 0.8203], ["Sr", 0.8443, 0.1845, 0.7906], ["Sr", 0.6582, 0.4697, 0.6122], ["O", 0.6934, 0.851, 0.9625], ["O", 0.3106, 0.069, 0.8571], ["O", 0.1319, 0.3062, 0.753], ["Hf", 0.2571, 0.6233, 0.9379]]}, "definitions": "The barrier for holes is the channel's valence edge less the insulator's, and that for electrons is the insulator's conduction edge less the channel's. By our own rule, the glass's valence edge passes over one filled level for every 20 anions, which in oxides usually puts it 0.2 to 0.7 eV under the highest, and with nitrogen can put it further. Its conduction edge passes over up to as many empty levels that are spread over fewer than ten atoms.", "run_times": ["r²SCAN and HSE06 on the channel's crystal (4 atoms): 11 s on 16 vCPUs (Intel Xeon).", "melt, quench and vibrations of the glass with PET-MAD, 6 runs (99 atoms): 1,727 to 2,499 s each on 4 vCPUs (AMD EPYC).", "r²SCAN relaxation of the glass in the DFT code, 6 runs (99 atoms): 224 to 1,028 s each on 16 vCPUs (AMD EPYC, Intel Xeon).", "levels of the glass in the DFT code, once with HSE06 and twice with dielectric-dependent PBE0, 6 runs (99 atoms): 492 to 1,170 s each on 16 vCPUs (AMD EPYC, Intel Xeon).", "melt and quench of the insulator on the channel with PET-MAD, 10 runs (283 atoms): 1,116 to 3,912 s each on 16 vCPUs (AMD EPYC).", "r²SCAN relaxation of the stack in the DFT code, 10 runs (373 atoms): 439 to 1,441 s each on 16 vCPUs (Intel Xeon)."]}